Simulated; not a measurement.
{"formula": "La2Ti2O7", "space_group": "P2_1", "property": "point defect", "of": {"defect": "interstitial O"}, "method": {"name": "HSE06 supercell at one k-point, with the atoms relaxed from where r²SCAN left them after a search in PBEsol, and corrected for its size, with r²SCAN's changes of energy in a larger supercell of 176 atoms", "program": "VASP 6.6.1, with our DFT code for the band gap and the permittivities, and pydefect 0.10.1 for the correction", "known_error": "This sort of defect wasn't checked systematically, but donors' levels deeper than 0.1 eV were 0.3 eV from measured ones on average, and anion vacancies' 0.5 eV; those tests had no larger supercell and no relaxation in the hybrid."}, "notes": ["Charges from +4 to −2 were calculated, in a supercell of 88 atoms whose images lie 9.6 Å apart. There, at one mean-value k-point, away from Γ, VASP relaxed 140 defect structures with PBEsol, and then, with r²SCAN, the best at each charge that the defect held. A relaxation stops, often at its first step in the second functional, once it is predicted to gain under 4 meV more in the first or 8 meV in the second, and that gain is counted. One that runs out of steps may have up to 50 meV left. The size correction (after Kumagai and Oba) uses a static permittivity of 39 to 93 by axis.", "Each charge's spin was chosen at a k-point that splits degenerate levels, and in PBEsol unless another came close there, so a higher one may be the true one. Only its likeliest places were calculated, so a lower one may have been missed. Only the nearest neighbours are listed, so longer bonds may be left out.", "In such a compound of Ti, HSE06's gap may be too wide as well as too narrow, and the levels' depths err with it.", "The remaining notes are on the crystal's structure and ground state.", "In a wide-gap oxide of Ti, V, Nb, Ta, Mo or W, the gap in r²SCAN is typically 0 to 15% below the measured edge of absorption, by our tests."], "caution": "Some of these results are doubtful; see the notes after them.", "values": {"host_band_gap_eV": 4.56, "stable_charges": null, "transition_levels": [{"charges": "+4/+3", "above_valence_band_eV": null, "below_conduction_band_eV": null}, {"charges": "+3/0", "above_valence_band_eV": null, "below_conduction_band_eV": null}, {"charges": "0/-2", "above_valence_band_eV": 2.63, "below_conduction_band_eV": 1.94}]}, "structure": {"cell": {"a": 7.784, "b": 5.564, "c": 13.078, "beta": 98.57}, "sites": [["La", "2a", 0.1474, 0, 0.0819], ["La", "2a", 0.2267, 0.5906, 0.4026], ["La", "2a", 0.2792, 0.0963, 0.6148], ["La", "2a", 0.3505, 0.5429, 0.8894], ["Ti", "2a", 0.0318, 0.5845, 0.6193], ["Ti", "2a", 0.0775, 0.0533, 0.8225], ["Ti", "2a", 0.4168, 0.5491, 0.1741], ["Ti", "2a", 0.4726, 0.0858, 0.379], ["O", "2a", 0.0334, 0.3308, 0.5178], ["O", "2a", 0.0297, 0.8959, 0.686], ["O", "2a", 0.0864, 0.7929, 0.9076], ["O", "2a", 0.1033, 0.3861, 0.7266], ["O", "2a", 0.1216, 0.2734, 0.9303], ["O", "2a", 0.1741, 0.6319, 0.1952], ["O", "2a", 0.2233, 0.0508, 0.3924], ["O", "2a", 0.2733, 0.6612, 0.5932], ["O", "2a", 0.3274, 0.0217, 0.8084], ["O", "2a", 0.3834, 0.2782, 0.1028], ["O", "2a", 0.4033, 0.7633, 0.0611], ["O", "2a", 0.4381, 0.4001, 0.3154], ["O", "2a", 0.476, 0.3302, 0.5197], ["O", "2a", 0.4897, 0.8919, 0.2704]], "relaxed_in": "r²SCAN", "starting_structure": "a measured one from the Crystallography Open Database"}, "ground_state": {"method": "r²SCAN", "program": "our DFT code", "energy_above_hull_meV_per_atom": 0, "magnetic_order": "none"}, "notes_on_the_results": {"notes": ["VASP then relaxed the perfect cell and seven of the defect's structures in HSE06, on the same lattice. The perfect cell's atoms moved by up to 0.03 Å, which gained 0.09 eV, and the defect's structures were given the same moves beforehand. The valence-band top is the perfect cell's highest level, moved by r²SCAN's step from its k-point to the true top. The gap of 4.56 eV is HSE06's by our DFT code on r²SCAN's structure, plus the 0.08 eV by which relaxing widened it at the cell's k-point.", "The study in r²SCAN has these doubts. At a charge of +4, but for the move of the valence-band top to HSE06's, holes are bound hardly more deeply than in the perfect crystal, if at all, and may lie on the host. So that charge isn't counted. The closed shell at a charge of +2 came out unstable beside a stable open one, from whose structure it wasn't started. So a lower form or spin of it may have been missed, and its energy and levels aren't settled. Whether a charge more positive than +3 is stable isn't known, since that turns on an energy that this method can't give. The hybrid started only from its structures, so a level beside a charge of +4 and +2 isn't settled here either.", "With r²SCAN, VASP also relaxed the states that are stable or nearly so in a larger supercell, of 176 atoms whose images lie 13.6 Å apart, and corrected them likewise. That changed their energies by +0.34 eV at +4, +0.22 eV at +3, +0.13 eV at +2, +0.06 eV at +1, +0.01 eV at 0, +0.16 eV at −1 and +0.12 eV at −2. HSE06 wasn't run in that cell, and its energies at those charges are given the same changes. A still larger cell might move a level by up to as much again, either way.", "As the Fermi level rises through the gap, the defect's charge seems to go from +4 to +3, then 0, then −2. (+4/+3) isn't settled, and came out 0.44 eV above the valence-band top and 4.12 eV below the conduction-band bottom. (+3/0) isn't settled, and came out 1.12 eV above the valence-band top and 3.44 eV below the conduction-band bottom. It takes more than one electron at once (negative U), and there the charge +2 lies 0.17 eV higher and +1 lies 0.12 eV higher. (0/−2) lies 2.63 eV above the valence-band top and 1.94 eV below the conduction-band bottom. It takes more than one electron at once (negative U), and there the charge −1 lies 0.90 eV higher.", "Counting from the valence-band top, the study from r²SCAN's energies, in HSE06's gap of 4.48 eV on r²SCAN's structure, has (+4/+3) at 0.19 eV; (+3/0) at 1.04 eV; (0/−2) at 2.52 eV. Not all of that study's levels are settled.", "At a charge of −2, it has 2 Ti at 1.97 Å, 1 O at 2.28 Å and 2 La at 2.50 to 2.71 Å, and 2 O atoms have moved 0.9 Å away from it. At a charge of 0, it has 1 O at 1.44 Å. At a charge of +3, with one unpaired electron and 91% of the atoms' spin on two O, it has 1 O at 1.32 Å, and one O atom has moved 1.1 Å away from it. At a charge of +4, it has 2 O at 1.44 Å, and one O atom has moved 1.1 Å away from it.", "The defect's own relaxation in HSE06 gained 1.10 eV at +4, 0.08 eV at +3, 0.06 eV at +2, 0.16 eV at +1, 0.03 eV at 0, 0.04 eV at −1 and 0.05 eV at −2.", "The following capture's numbers are only for information, and aren't settled, since one of its two states isn't counted as stable. At a charge of +3 the defect can capture an electron from the conduction-band bottom, which frees 3.27 eV. The atoms then move, by 4.7 amu^½ Å in mass-weighted distance, and give 1.61 eV to phonons, so the emission peaks at 1.66 eV. Of that relaxation, 0.32 eV is the correction for the cell's size, mostly for the ions' polarisation beyond it. The motion and its forces are only those within the cell. By the forces that set off that motion, the phonons' mean energy is 87 meV, and so the Huang–Rhys factor is 18. That makes the band 0.88 eV wide at half its height in the cold, and 0.91 eV at 300 K. The two states' parabolas cross 0.43 eV up, which is the classical barrier to capture without light. Any error in HSE06's gap passes into these energies. This capture is at the level (+3/+2), 1.29 eV above the valence-band top and 3.27 eV below the conduction-band bottom. That isn't among the levels above, since the state at a charge of +2 misses being stable by 0.17 eV where it comes nearest. In that state, it has 1 O at 1.44 Å, and one O atom has moved 1.1 Å away from it."]}, "run_times": {"this_property": ["Our DFT code, r²SCAN single point (44 atoms, 18 k-points): 28 s on 4 vCPUs (Intel Xeon 6975P-C).", "Our DFT code, HSE06 single point with band energies (44 atoms, 12 k-points, bands at 7 k-points): 14 min on 16 vCPUs (AMD EPYC).", "Our DFT code, r²SCAN single point with band energies (44 atoms, 36 k-points, bands at 4 k-points): 53 s on 4 vCPUs (AMD EPYC 9R45).", "Our DFT code, r²SCAN DFPT Γ-point phonons, permittivity and Born charges with their ground state (44 atoms, 18 k-points, further k-points of its own for the field's response): 3.8 min on 16 vCPUs (AMD EPYC).", "Our DFT code, r²SCAN DFPT Γ-point phonons with their ground state (44 atoms, 72 k-points): 27 min on 16 vCPUs (AMD EPYC).", "pydefect, finite-size charge corrections, 128 runs: 2 to 5 s each on 4 vCPUs, summing to 5.4 min.", "Its runs, timed or not, include those on the perfect crystal, and the semilocal search for the defect's structures."]}}